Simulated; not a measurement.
{"series": "Guests as interstitials at the coincidence interface of tetragonal MoSi2(110) with Ti(0001)", "what_changes": "the guest", "about": "These values are gathered from the members' own records, and the series may have further members that aren't given here. A pair of members is compared in the methods that have both. The methods disagree on it if two put it in opposite orders, each by more than any stated margin, and it's otherwise too close to tell if one is within that margin. Signs are counted likewise. A percentage is null where the mean size is within the margin. Agreement between methods doesn't show that they're right.", "quantities": [{"quantity": "segregation energy, in eV: the guest's lowest form at the interface less its lowest in the bulk, so negative where it's bound", "methods_and_checks": ["r²SCAN relaxations, from a learned potential's search, with the other methods as single points on those structures, scaled to their own lattices. They're at 0 K, with one guest in a small periodic cell. A guest is kept to its named sort of site, in the bulk too, though it may prefer another. In our tests on 6 cases at interfaces, twice the area moved the lowest segregation energy by 0.04 eV on average (8% of the mean size, and at most 0.11 eV), and the change in the work of separation by 0.07 eV on average (8% of the mean size, and at most 0.18 eV). Harder searches on other potentials found a form over 0.05 eV lower, in the bulk or at the interface, in none of 20 random cases, and on the faces in 4 of 20. None of those tests had a compound wire or SiO2. An added guest in a conducting compound has many forms. The perfect crystal's energy, from which a segregation energy counts, is corrected to a cell of 432 sites, by a method's own change there, or else by that of r²SCAN (or RPBE, for RPBE+D4). In MoSi2 and WSi2 a defect's energy can converge slowly with the cell's size. So a weak binding's sign may differ at a lower coverage. Too few measurements could be compared to pass or fail our segregation energies at interfaces. Against the only one, a loosely measured enthalpy at Al's interface with Al₂O₃, r²SCAN bound the guest too weakly, by 57% of the measured size."], "members": [{"member": "H as an interstitial", "note": "In its lowest form at the interface the guest has slipped into or just under the first layer of the Ti, and deeper places there may be lower still.", "r²SCAN": -1.98, "PBEsol": -1.79, "RPBE": -1.77}, {"member": "B as an interstitial", "note": "A form at the interface that relaxed about 0.7 eV lower isn't counted, since in it the guest had moved into a grain.", "r²SCAN": -2.16, "PBEsol": -2.14, "RPBE": -2.04}, {"member": "C as an interstitial", "r²SCAN": -5.24, "PBEsol": -5.1, "RPBE": -4.78}, {"member": "N as an interstitial", "r²SCAN": -5.73, "PBEsol": -5.45, "RPBE": -5.07}, {"member": "O as an interstitial", "r²SCAN": -5.92, "PBEsol": -5.59, "RPBE": -5.4}, {"member": "F as an interstitial", "r²SCAN": -5.85, "PBEsol": -5.86, "RPBE": -5.48}], "agreement": {"margin": 0.05, "all methods": {"on_each_member's_sign": {"agree": 6, "disagree": 0}, "on_each_pair's_order": {"agree": 14, "disagree": 1}}, "PBEsol against r²SCAN": {"on_each_member's_sign": {"agree": 6, "disagree": 0}, "on_each_pair's_order": {"agree": 14, "disagree": 1}, "mean_difference": 0.158, "mean_absolute_difference_as_percent_of_the_mean_size": 3.6, "mean_absolute_difference_in_changes_between_members_as_percent_of_their_mean_size": 8.1}, "RPBE against r²SCAN": {"on_each_member's_sign": {"agree": 6, "disagree": 0}, "on_each_pair's_order": {"agree": 14, "disagree": 1}, "mean_difference": 0.39, "mean_absolute_difference_as_percent_of_the_mean_size": 8.7, "mean_absolute_difference_in_changes_between_members_as_percent_of_their_mean_size": 11.9}}}, {"quantity": "change in the ideal work of separation, in eV for each guest, when the interface is parted into two free faces, with the guest on the face of the wire", "methods_and_checks": ["r²SCAN relaxations, from a learned potential's search, with the other methods as single points on those structures, scaled to their own lattices. They're at 0 K, with one guest in a small periodic cell. A guest is kept to its named sort of site, in the bulk too, though it may prefer another. In our tests on 6 cases at interfaces, twice the area moved the lowest segregation energy by 0.04 eV on average (8% of the mean size, and at most 0.11 eV), and the change in the work of separation by 0.07 eV on average (8% of the mean size, and at most 0.18 eV). Harder searches on other potentials found a form over 0.05 eV lower, in the bulk or at the interface, in none of 20 random cases, and on the faces in 4 of 20. None of those tests had a compound wire or SiO2. An added guest in a conducting compound has many forms. This sort missed its lab check, of the sign of a guest's effect on adhesion. With the guest in the lowest form that counted on either face, r²SCAN (in some cases r²SCAN+rVV10) had the right sign in 12 of 13 cases where it lowers a measured adhesion, and in 6 of 11 where it raises one (3 of 11 before we found values on oxides' faces unsound, and stopped counting them). With the guest kept on the wire's face those were 9 of 13 and 9 of 11. Most of the measurements are loose, and a bare face can be far more reactive than a real one."], "members": [{"member": "H as an interstitial", "note": "In its lowest form at the interface the guest has slipped into or just under the first layer of the Ti, and deeper places there may be lower still. In r²SCAN, PBEsol and RPBE, on the faces, the cell without the guest is magnetic, and the guest can change its moments. The clean MoSi2 parts more easily within itself, so this isn't where the joint would break, and its own atoms may also gain by staying on the other face.", "r²SCAN": 0.5, "PBEsol": 0.47, "RPBE": 0.38}, {"member": "B as an interstitial", "note": "A form at the interface that relaxed about 0.7 eV lower isn't counted, since in it the guest had moved into a grain. In r²SCAN, PBEsol and RPBE, on the faces, the cell without the guest is magnetic, and the guest can change its moments. The clean MoSi2 parts more easily within itself, so this isn't where the joint would break, and its own atoms may also gain by staying on the other face.", "r²SCAN": 0.7, "PBEsol": 0.85, "RPBE": 0.59}, {"member": "C as an interstitial", "note": "In r²SCAN, PBEsol and RPBE, on the faces, the cell without the guest is magnetic, and the guest can change its moments. The clean MoSi2 parts more easily within itself, so this isn't where the joint would break, and its own atoms may also gain by staying on the other face.", "r²SCAN": 1.09, "PBEsol": 1.34, "RPBE": 0.95}, {"member": "N as an interstitial", "note": "In r²SCAN, PBEsol and RPBE, on the faces, the cell without the guest is magnetic, and the guest can change its moments. The clean MoSi2 parts more easily within itself, so this isn't where the joint would break, and its own atoms may also gain by staying on the other face.", "r²SCAN": 1.08, "PBEsol": 1.31, "RPBE": 0.9}, {"member": "O as an interstitial", "note": "In r²SCAN, PBEsol and RPBE, on the faces, the cell without the guest is magnetic, and the guest can change its moments. The clean MoSi2 parts more easily within itself, so this isn't where the joint would break, and its own atoms may also gain by staying on the other face.", "r²SCAN": 1.23, "PBEsol": 1.2, "RPBE": 0.94}, {"member": "F as an interstitial", "note": "In r²SCAN, PBEsol and RPBE, on the faces, the cell without the guest is magnetic, and the guest can change its moments. The clean MoSi2 parts more easily within itself, so this isn't where the joint would break, and its own atoms may also gain by staying on the other face.", "r²SCAN": -0.32, "PBEsol": -0.33, "RPBE": -0.76}], "agreement": {"margin": 0.05, "all methods": {"on_each_member's_sign": {"agree": 6, "disagree": 0}, "on_each_pair's_order": {"agree": 12, "disagree": 2, "too_close_to_tell": 1}}, "PBEsol against r²SCAN": {"on_each_member's_sign": {"agree": 6, "disagree": 0}, "on_each_pair's_order": {"agree": 12, "disagree": 2, "too_close_to_tell": 1}, "mean_difference": 0.0933, "mean_absolute_difference_as_percent_of_the_mean_size": 14.2, "mean_absolute_difference_in_changes_between_members_as_percent_of_their_mean_size": 23.6}, "RPBE against r²SCAN": {"on_each_member's_sign": {"agree": 6, "disagree": 0}, "on_each_pair's_order": {"agree": 12, "disagree": 0, "too_close_to_tell": 3}, "mean_difference": -0.213, "mean_absolute_difference_as_percent_of_the_mean_size": 26.0, "mean_absolute_difference_in_changes_between_members_as_percent_of_their_mean_size": 22.2}}}, {"quantity": "change in the ideal work of separation, in eV for each guest, when the interface is parted into two free faces, with the guest on the face of the other material", "methods_and_checks": ["r²SCAN relaxations, from a learned potential's search, with the other methods as single points on those structures, scaled to their own lattices. They're at 0 K, with one guest in a small periodic cell. A guest is kept to its named sort of site, in the bulk too, though it may prefer another. In our tests on 6 cases at interfaces, twice the area moved the lowest segregation energy by 0.04 eV on average (8% of the mean size, and at most 0.11 eV), and the change in the work of separation by 0.07 eV on average (8% of the mean size, and at most 0.18 eV). Harder searches on other potentials found a form over 0.05 eV lower, in the bulk or at the interface, in none of 20 random cases, and on the faces in 4 of 20. None of those tests had a compound wire or SiO2. An added guest in a conducting compound has many forms. This sort missed its lab check, of the sign of a guest's effect on adhesion. With the guest in the lowest form that counted on either face, r²SCAN (in some cases r²SCAN+rVV10) had the right sign in 12 of 13 cases where it lowers a measured adhesion, and in 6 of 11 where it raises one (3 of 11 before we found values on oxides' faces unsound, and stopped counting them). With the guest kept on the wire's face those were 9 of 13 and 9 of 11. Most of the measurements are loose, and a bare face can be far more reactive than a real one."], "members": [{"member": "H as an interstitial", "note": "In its lowest form at the interface the guest has slipped into or just under the first layer of the Ti, and deeper places there may be lower still. In r²SCAN, PBEsol and RPBE, on the faces, the cell without the guest is magnetic, and the guest can change its moments. The clean MoSi2 parts more easily within itself, so this isn't where the joint would break, and its own atoms may also gain by staying on the other face.", "r²SCAN": -0.44, "PBEsol": -0.43, "RPBE": -0.5}, {"member": "B as an interstitial", "note": "A form at the interface that relaxed about 0.7 eV lower isn't counted, since in it the guest had moved into a grain. In r²SCAN, PBEsol and RPBE, on the faces, the cell without the guest is magnetic, and the guest can change its moments. The clean MoSi2 parts more easily within itself, so this isn't where the joint would break, and its own atoms may also gain by staying on the other face.", "r²SCAN": -0.36, "PBEsol": -0.12, "RPBE": -0.23}, {"member": "C as an interstitial", "note": "In r²SCAN, PBEsol and RPBE, on the faces, the cell without the guest is magnetic, and the guest can change its moments. The clean MoSi2 parts more easily within itself, so this isn't where the joint would break, and its own atoms may also gain by staying on the other face.", "r²SCAN": 0.04, "PBEsol": 0.05, "RPBE": 0.01}, {"member": "N as an interstitial", "note": "In r²SCAN, PBEsol and RPBE, on the faces, the cell without the guest is magnetic, and the guest can change its moments. The clean MoSi2 parts more easily within itself, so this isn't where the joint would break, and its own atoms may also gain by staying on the other face.", "r²SCAN": -0.59, "PBEsol": -0.54, "RPBE": -0.75}, {"member": "O as an interstitial", "note": "In r²SCAN, PBEsol and RPBE, on the faces, the cell without the guest is magnetic, and the guest can change its moments. The clean MoSi2 parts more easily within itself, so this isn't where the joint would break, and its own atoms may also gain by staying on the other face.", "r²SCAN": -1.36, "PBEsol": -1.47, "RPBE": -1.58}, {"member": "F as an interstitial", "note": "In r²SCAN, PBEsol and RPBE, on the faces, the cell without the guest is magnetic, and the guest can change its moments. The clean MoSi2 parts more easily within itself, so this isn't where the joint would break, and its own atoms may also gain by staying on the other face.", "r²SCAN": -2.19, "PBEsol": -2.25, "RPBE": -2.4}], "agreement": {"margin": 0.05, "all methods": {"on_each_member's_sign": {"agree": 5, "disagree": 0, "too_close_to_tell": 1}, "on_each_pair's_order": {"agree": 15, "disagree": 0}}, "PBEsol against r²SCAN": {"on_each_member's_sign": {"agree": 5, "disagree": 0, "too_close_to_tell": 1}, "on_each_pair's_order": {"agree": 15, "disagree": 0}, "mean_difference": 0.0233, "mean_absolute_difference_as_percent_of_the_mean_size": 9.6, "mean_absolute_difference_in_changes_between_members_as_percent_of_their_mean_size": 14.5}, "RPBE against r²SCAN": {"on_each_member's_sign": {"agree": 5, "disagree": 0, "too_close_to_tell": 1}, "on_each_pair's_order": {"agree": 15, "disagree": 0}, "mean_difference": -0.0917, "mean_absolute_difference_as_percent_of_the_mean_size": 16.3, "mean_absolute_difference_in_changes_between_members_as_percent_of_their_mean_size": 16.7}}}]}